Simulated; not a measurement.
{"formula": "BaAu", "space_group": "Cmcm", "property": "Mössbauer parameters", "of": {"nucleus": "197Au"}, "method": {"name": "r²SCAN", "program": "our DFT code", "known_error": "Those of linear gold(I) were 11 to 38% too small, and those of square-planar gold(III) up to 1.9 mm/s off, most of all where the measured one is near zero."}, "notes": ["Spin–orbit coupling is left out, which can move the gradients at and beside Au. In our tests it moved some heavy elements' by next to nothing, and Bi's in Bi₂Se₃ by over half.", "The line was fitted to shifts from −1.47 to +2.45 mm/s, so one outside that range may be further off."], "values": {"sites": {"Au": {"isomer_shift_mm_per_s": null, "quadrupole_splitting_mm_per_s": 1.07, "Vzz_1e21_V_per_m2": 9.43, "asymmetry": 0.64, "Vzz_axis": "along a"}}}, "structure": {"cell": {"a": 4.467, "b": 12.116, "c": 4.983}, "sites": [["Ba", "4c", 0, 0.1348, 0.25], ["Au", "4c", 0, 0.4204, 0.25]], "relaxed_in": "r²SCAN", "starting_structure": "a calculated one from the Alexandria database"}, "ground_state": {"method": "r²SCAN", "program": "our DFT code", "energy_above_hull_meV_per_atom": 0, "magnetic_order": "none"}, "repeats": [{"of": "a Mössbauer calculation", "report": ["Where the record gives no value, any figure that this repeat has for it isn't a value either.", "Mössbauer parameters of ¹⁹⁷Au, by VASP in r²SCAN, for the crystal at rest and without moments. Every atom is held where it was in our DFT code's calculation of the quadrupole splitting.", "Au: quadrupole splitting +1.05 mm/s, from Vzz = +9.29 along a and η = 0.62.", "The isomer shift isn't repeated, since VASP gives no density at a nucleus.", "Vzz is in 10²¹ V/m², and the splitting is for Q = +547 mb.", "Spin–orbit coupling is left out, which can move the gradients at and beside Au.", "The number of sites follows from the structure, which the repeat holds, so it isn't checked.", "In our repeats of about 150 crystals, VASP's gradients of over 10²¹ V/m² at Os to Hg differed in size from those of our DFT code by a median 19%, and were the larger four times in five."]}], "notes_on_the_results": {"notes": ["The parameters are for atoms at rest. Velocities are for the γ ray of 77.3 keV. The splitting has the sign of eQVzz, for the ground level's tabulated quadrupole moment Q of +547 mb (Stone, IAEA, INDC(NDS)-0833, 2021).", "At Au the isomer shift comes out as +7.07 mm/s.", "By Löwdin's projections in our DFT code, Au's d orbitals hold 9.72 electrons, and dxy + dx²−y² − (dxz + dyz)/2 − dz² is 0.00, with z along the axis of Vzz. These counts move charge from anions to cations, so they compare only between sites with like neighbours, and to about 0.03 electron. A positive imbalance makes Vzz more positive, but uneven p orbitals, which aren't counted, often outweigh it.", "The isomer shift is against a source in Pt, from the density at the nucleus by a straight line that is fitted to the measured shifts of 12 sites. It misses those by nearly a fifth of their range, so the shift isn't given as a value."]}, "run_times": {"this_property": ["Our DFT code, r²SCAN single point with electric field gradients (4 atoms, 7,800 k-points): 3.5 min on 4 vCPUs (Intel Xeon).", "Our DFT code, r²SCAN single point with electric field gradients on a coarser k-mesh as a check (4 atoms, 3,024 k-points): 45 s on 4 vCPUs (Intel Xeon).", "Our DFT code, r²SCAN single point (4 atoms, 1,600 k-points): 20 s on 4 vCPUs (AMD EPYC).", "Together these used 18 vCPU-minutes."]}}